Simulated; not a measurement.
{"formula": "Na3Mn2TiSe6", "space_group": "C2/m", "property": "relaxed structure and formation energy", "method": {"name": "r²SCAN", "program": "dft", "known_error": "On magnetic metals in our tests, it missed measured formation enthalpies by 0.08 eV per atom and volumes by 2% on average. Its competing phases and elements may have used any of our builds. Put on one zero, their energies agreed within 0.13 meV per atom in nine of ten, but about one magnetic run in fifty ended in another state."}, "notes": ["A learned potential took the relaxation's first steps, and DFT finished it. No distortion of lower symmetry was looked for, except any that an order of spins or orbitals brings, so the crystal may be unstable against one.", "The hull is built from a list of measured and predicted phases of these elements, in the same method. Most of those were relaxed by a learned potential and then loosely by DFT, which in a few left the potential's cell as it was.", "In our tests the cohesive energies of 22 transition metals missed by 0.4 eV per atom on average, and a compound carries its elements' errors in proportion.", "The states at the Fermi level are averaged over about 0.1 eV.", "A label such as Na1 counts that element's sites, in the structure's order.", "Our list of phases has no other structure of this formula, so none was compared.", "Without a U, r²SCAN can turn an insulating sulfide or selenide with moments into a metal, as r²SCAN did GaV₄S₈ in our tests, though most such metals had no gap in HSE06 either.", "r²SCAN can give a metal moments that are too large, or that the real one lacks, and can choose the wrong order."], "caution": "Some of these results are doubtful; see the notes after them.", "values": {"formation_energy_eV_per_atom": -1.166, "energy_above_hull_meV_per_atom": 5, "cohesive_energy_eV_per_atom": 3.63, "band_gap_eV": 0.0, "states_at_fermi_level_per_eV_per_atom": 0.31, "unenhanced_sommerfeld_coefficient_mJ_per_K2_per_mol_of_atoms": 0.73, "density_g_per_cm3": 4.48, "volume_Å3_per_atom": 21.64, "magnetic_order": "ferromagnetic", "kind_of_order_is_decided_in_this_method": false, "net_moment_μB_per_formula_unit": 9.0, "dimensions_of_bonding": 3, "is_polar": false, "nearest_neighbours_Å": {"Ti–Se": 2.56, "Mn–Se": 2.61, "Na–Se": 2.95}, "neighbours": {"Na1": "6 Se (4 at 2.95 and 2 at 2.99 Å) [NaSe₆ octahedron, angles 79 to 101°]", "Na2": "6 Se (2 at 2.95, 2 at 2.96 and 2 at 2.99 Å) [NaSe₆ octahedron, angles 78 to 101°]", "Mn": "6 Se (2 at 2.61, 2 at 2.67 and 2 at 2.69 Å) [MnSe₆ octahedron, angles 84 to 93°]", "Ti": "6 Se (2 at 2.56 and 4 at 2.60 Å) [TiSe₆ octahedron]", "Se1": "1 Ti at 2.56 Å, 2 Mn at 2.67 Å and 3 Na (2 at 2.96 and 1 at 2.99 Å)", "Se2": "1 Ti at 2.60 Å, 2 Mn at 2.61 and 2.69 Å and 3 Na (2 at 2.95 and 1 at 2.99 Å)"}, "shortest_distances_of_other_pairs_Å": {"Na–Na": 3.77, "Mn–Ti": 3.8, "Mn–Mn": 3.82}, "lowest_mixture_of_other_formulas": [{"formula": "Na2TiSe3", "space_group": "C2/m", "share_of_atoms": 0.5, "formation_energy_eV_per_atom": -1.349, "structure_is_by_analogy": true}, {"formula": "NaMn2Se3", "space_group": "P-3m1", "share_of_atoms": 0.5, "formation_energy_eV_per_atom": -0.992, "structure_is_by_analogy": true}], "energy_above_that_mixture_meV_per_atom": 5}, "structure": {"cell": {"a": 6.57, "b": 11.554, "c": 7.175, "beta": 107.52}, "sites": [["Na", "2a", 0, 0, 0], ["Na", "4g", 0, 0.33, 0], ["Mn", "4h", 0, 0.1654, 0.5], ["Ti", "2d", 0, 0.5, 0.5], ["Se", "4i", 0.2486, 0, 0.7127], ["Se", "8j", 0.2358, 0.3376, 0.7092]], "relaxed_in": "r²SCAN", "before_relaxation": {"source": "a calculated one from the Alexandria database", "space_group": "C2/m", "cell": {"a": 6.61, "b": 11.514, "c": 7.254, "beta": 107.63}, "sites": [["Na", "2a", 0, 0, 0], ["Na", "4g", 0, 0.3315, 0], ["Mn", "4h", 0, 0.1661, 0.5], ["Ti", "2d", 0, 0.5, 0.5], ["Se", "4i", 0.2417, 0, 0.7076], ["Se", "8j", 0.2345, 0.3357, 0.7063]]}}, "notes_on_the_results": {"notes": ["Through its 6 Se, each Na shares edges with 6 Na, 4 Mn and 2 Ti, and corners with 4 Mn and 2 Ti. Through its 6 Se, Mn shares edges with 6 Na, 3 Mn and 3 Ti, and corners with 6 Na. Through its 6 Se, Ti shares edges with 6 Na and 6 Mn, and corners with 6 Na.", "The formation energy is relative to bcc Na, antiferromagnetic δ-Mn (lower in r²SCAN than its usual form), ω-Ti (lower in r²SCAN than its usual form) and trigonal Se.", "The relaxed crystal is itself among the listed phases, one from Alexandria.", "The magnetic order is undecided, since the lowest states are too close to rank with confidence."]}, "run_times": {"relaxation_and_ground_state": ["The learned potential PET-OMat, first guess at the structure, which DFT may not use (12 atoms): 10 s on 4 vCPUs (AMD EPYC).", "r²SCAN single point (12 atoms, 36 k-points, spin-polarised): 22 s on 4 vCPUs (Intel Xeon).", "r²SCAN single point, 20 runs (spin-polarised): from 15 s (12 atoms, 192 k-points, light settings) to 3.6 min (48 atoms, 128 k-points) on 16 vCPUs, summing to 17 min.", "r²SCAN relaxation, 3 runs (spin-polarised): from 34 s (12 atoms, 160 k-points, 8 steps) to 57 s (24 atoms, 90 k-points, 6 steps) on 16 vCPUs, summing to 2.1 min.", "r²SCAN single point with band energies, 2 runs (12 atoms, 8×8×8 k-mesh, spin-polarised): 31 s (bands at 35 k-points) and 1.7 min (bands at 272 k-points) on 16 vCPUs (Intel Xeon).", "Together these used 5.7 vCPU-hours."]}}